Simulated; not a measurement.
{"formula": "Bi", "space_group": "Pm-3m", "property": "magnetic ground state among collinear orders", "method": {"name": "r²SCAN+rVV10", "program": "dft", "known_error": "On insulators without a U in our tests, it told rightly whether a magnet has a net moment or is an antiferromagnet in 124 of 135, missed measured ordered moments by 0.4 μB on average, and gave an order to 9 of 22 that really have none. Its competing phases and elements may have used one too. Put on one zero, their energies agreed within 0.13 meV per atom in nine of ten, but about one magnetic run in fifty ended in another state."}, "notes": ["The moments are spins alone, and a site's is that within a sphere whose radius is about 0.4 of its atom's shortest bond.", "A measured crystal that otherwise matches it is reported with a distortion to a lower symmetry, which the calculated one lacks.", "The ground state leaves out spin–orbit coupling, which may narrow or close its gap.", "Without spin–orbit coupling, the gap in r²SCAN+rVV10 of a compound of Pb, Bi or Po can be far wider than the real one, as it is in PbTe and Bi₂Te₃."], "caution": "Some of these results are doubtful; see the notes after them.", "structure": {"cell": {"a": 3.241}, "sites": [["Bi", "1a", 0, 0, 0]], "relaxed_in": "r²SCAN+rVV10", "starting_structure": "a calculated one from the Materials Project"}, "values": {"magnetic_order": "antiferromagnetic", "kind_of_order_is_decided_in_this_method": true, "net_moment_μB_per_formula_unit": 0.0, "site_moments_μB": {"Bi": [0.23, -0.23]}, "list_of_orders": [{"order": "the ground state's order (spins opposed in all of the Bi–Bi pairs at 3.24 Å)", "energy_meV_per_magnetic_atom": 0}, {"order": "no moments", "energy_meV_per_magnetic_atom": 5.1}]}, "ground_state": {"method": "r²SCAN+rVV10", "program": "dft", "energy_above_hull_meV_per_atom": 48}, "notes_on_the_results": {"notes": ["By their coarse meshes of k-points, the list's energies can be several meV off.", "The crystal's relaxation began in space group P2_1/m with 4 atoms in the primitive cell, and ended within 0.03 Å of the higher symmetry of space group Pm-3m.", "Another structure of this formula, a measured one (COD 9009658) in space group R-3m, lies 48 meV per atom below the crystal.", "Spins are opposed in all of the Bi–Bi pairs at 3.24 Å and in none at 4.58 Å. The spins form alternating (111) layers, 1.9 Å apart.", "This is the lowest state found from seven collinear starts. The list's distances and energies, per Bi, are from rougher runs with fewer k-points, on the structure relaxed from parallel spins. Some spins of a parallel start turned over by themselves, so there is no relaxed parallel state to compare with.", "Its bands and formation energy have no values with spin–orbit coupling, since the further runs for that didn't find the crystal's gap again, even without the coupling.", "The sizes of their spin moments in μB with the coupling, and in brackets without it, are: Bi 0.27 (0.22)."]}}